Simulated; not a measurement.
{"formula": "SrPbO3", "space_group": "Pnma", "property": "relaxed structure and ground state", "method": {"name": "rev-vdW-DF2", "program": "VASP 6.6.1", "in_general": "The crystal is relaxed with density functional theory in VASP, a plane-wave PAW code, using rev-vdW-DF2, a nonlocal van der Waals functional, with spin. DFT starts from a learned potential's guess (PET-MAD or PET-OMat) where that lies near the starting structure, and from the starting structure too where the guess goes far. A few collinear magnetic orders are tried wherever a moment survives, and the relaxation keeps the starting symmetry unless such an order lowers it. All this is at 0 K, for perfectly ordered crystals, without zero-point energy, spin–orbit coupling or a Hubbard U. VASP gives the energies, forces and stresses, and our own optimiser moves the atoms and the cell, with the stress corrected for the finite cutoff."}, "structure": {"cell": {"a": 6.073, "b": 8.4, "c": 5.904}, "sites": [["Sr", "4c", 0.0527, 0.25, 0.486], ["Pb", "4a", 0, 0, 0], ["O", "4c", 0.4584, 0.25, 0.6042], ["O", "8d", 0.2025, 0.5545, 0.6986]], "relaxed_in": "rev-vdW-DF2", "starting_structure": "a measured one from the Crystallography Open Database", "before_relaxation": {"space_group": "Pnma", "cell": {"a": 5.964, "b": 8.32, "c": 5.86}, "sites": [["Sr", "4c", 0.0453, 0.25, 0.4879], ["Pb", "4a", 0, 0, 0], ["O", "4c", 0.4654, 0.25, 0.6129], ["O", "8d", 0.204, 0.553, 0.7046]]}}, "values": {"volume_Å3_per_atom": 15.06, "density_g_per_cm3": 7.56, "formation_energy_eV_per_atom": -1.881, "band_gap_eV": 0.84, "least_direct_gap_eV": 0.84, "magnetic_order": "none"}, "measured": ["Measured at an unlisted temperature: a = 5.964 Å, b = 8.320 Å and c = 5.860 Å (Zeitschrift für Naturforschung B 30, 277, 1975; COD 2002889). The relaxed volume is 3.6% larger. In the measured cell, the relaxed fractional coordinates put every atom within 0.07 Å of its measured place."], "notes_on_the_results": {"notes": ["Relaxed SrPbO₃: space group Pnma, 20 atoms in the primitive cell, 15.06 Å³ per atom, 7.56 g/cm³", "Neighbours: Sr has 8 O at 2.49 to 2.99 Å [1 more O at 3.53 Å]. Pb has 6 O (4 at 2.20 and 2 at 2.21 Å) [PbO₆ octahedron]. O1 has 2 Pb at 2.20 Å (145° apart) and 2 Sr at 2.49 and 2.56 Å. O2 has 2 Pb at 2.20 and 2.21 Å (147° apart) and 3 Sr (1 at 2.51, 1 at 2.79 and 1 at 2.99 Å). The shortest Sr–Pb distance is 3.43 Å.", "Formation energy: −1.881 eV per atom, from fcc Sr (space group Fm-3m), fcc Pb (space group Fm-3m) and O₂ molecules.", "Magnetism: no moments survive from a start with parallel spins.", "Band gap (rev-vdW-DF2): 0.84 eV, direct, at Γ. The valence bands are as high at the zone-boundary point k = (0.5, 0, 0.5), to within 0.01 eV. Here k is in the reciprocal axes of the conventional cell."]}, "run_times": {"this_calculation": ["VASP, rev-vdW-DF2 single point, 2 runs (20 atoms): 73 s (3×3×3 k-mesh, spin-polarised, light settings) and 2.0 min (72 k-points) on 32 vCPUs (AMD EPYC).", "The learned potential PET-OMat, finite-difference Hessian to precondition DFT's relaxation (20 atoms): 11 s on 4 vCPUs (AMD EPYC).", "VASP, rev-vdW-DF2 relaxation (20 atoms, 36 k-points, 4 steps): 4.5 min on 32 vCPUs (AMD EPYC).", "VASP, rev-vdW-DF2 single point with band energies (20 atoms, 72 k-points, bands at 139 k-points): 12 min on 32 vCPUs (AMD EPYC).", "Together these used 11 vCPU-hours."]}}